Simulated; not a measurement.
{"formula": "Sm3IrO7", "space_group": "Pm", "property": "surface energy and band edges", "of": {"face": "(0 0 1)", "terminations": ["2 O, with O at 0.10 Å beneath it as cut", "O, with 2 O at 0.25 Å and SmIr2 at 0.59 Å beneath it as cut"]}, "method": {"name": "r²SCAN on a slab", "program": "our DFT code"}, "notes": ["The cut breaks 10.4 Sm–O (2.29 to 2.58 Å) and 4.1 Ir–O (2.01 Å) bonds per nm², besides 4.1 Sm–O (3.29 Å) contacts, for the two new faces together.", "The slab's two sides differ, so its energy and stress are their means, and any pair of numbers is in the order of the terminations.", "The slab is bare and stoichiometric. A learned potential (PET-OMat) chose its cut.", "The values leave out spin–orbit coupling.", "The remaining notes are on the crystal's structure and ground state.", "The crystal's structure is within 0.1 Å of space group Amm2.", "Sm is calculated as trivalent, with its 4f electrons held in the core, so their moment and levels are left out. Its PAW file is pslibrary's, regenerated with an added f projector that was set by agreement with VASP.", "Sm's empty 4f level may really lie below the conduction band, and narrow the gap.", "The ground state's values with spin–orbit coupling are our DFT code's without it, plus the changes that VASP finds in r²SCAN, since our DFT code can't add it with our PAW files that hold 4f electrons in the core.", "The magnetic orders were compared without spin–orbit coupling, which is strong on Ir, and can change which is lowest.", "r²SCAN can choose the wrong magnetic order, or give one to a crystal that really has none."], "caution": "Some of these results are doubtful; see the notes after them.", "values": {"mean_surface_energy_J_per_m2": null, "ionisation_energy_eV": null, "electron_affinity_eV": null}, "structure": {"cell": {"a": 6.514, "b": 7.409, "c": 6.598, "beta": 110.17}, "sites": [["Sm", "1a", 0, 0, 0], ["Sm", "1a", 0.4374, 0, 0.5607], ["Sm", "1b", 0.0452, 0.5, 0.1458], ["Sm", "1b", 0.5935, 0.5, 0.6074], ["Sm", "2c", 0.5547, 0.2471, 0.1165], ["Ir", "2c", 0.0136, 0.2517, 0.5728], ["O", "1a", 0.1055, 0, 0.6699], ["O", "1a", 0.3648, 0, 0.1954], ["O", "1a", 0.6261, 0, 0.9198], ["O", "1b", 0.4145, 0.5, 0.239], ["O", "1b", 0.6681, 0.5, 0.9675], ["O", "1b", 0.9176, 0.5, 0.4743], ["O", "2c", 0.0591, 0.291, 0.8787], ["O", "2c", 0.3123, 0.2933, 0.6073], ["O", "2c", 0.7005, 0.2108, 0.5148], ["O", "2c", 0.9462, 0.2124, 0.2545]], "relaxed_in": "r²SCAN", "starting_structure": "a calculated one from the Materials Project", "slab": {"atoms": 132, "thickness_A": 18.6, "surface_cell": {"a": 6.51, "b": 14.82, "gamma": 90.0}}}, "ground_state": {"method": "r²SCAN", "program": "our DFT code", "energy_above_hull_meV_per_atom": 2, "magnetic_order_without_4f_moments": "antiferromagnetic"}, "notes_on_the_results": {"notes": ["As cut, the slab seems to have an electric field inside, from a polar cut or from charge that passes between its sides, and it wasn't relaxed. Another termination of this face needn't have one. Such a field tilts a slab's levels, and makes its energy depend on its thickness. So its figures are unreliable, and none is given as a value.", "The remaining notes are on the crystal's structure and ground state.", "The crystal's relaxation began in space group Cmcm with 22 atoms in the primitive cell, and didn't keep that symmetry.", "The pattern of the opposed spins is in doubt, since the order that was lowest in rougher runs seems to lack a change of structure by which the ground state gained.", "The ground state's band edges weren't searched for again with spin–orbit coupling, so its gap with that may be too wide.", "Without a U, the gap in r²SCAN of a compound with moments on an open d shell can be several times too narrow.", "By the formula's charges, its Ir has four 5d electrons, and in an octahedron spin–orbit coupling usually leaves such an ion with no moment (J = 0). So the real crystal may well have no moments on Ir, and no order of them. In our tests K₂OsBr₆ and Ba₂YIrO₆ kept their moments even with the coupling, though both are really non-magnetic (Warzanowski et al., doi:10.1103/PhysRevB.108.125120, 2023; and Hammerath et al., arXiv:1707.06027, 2017)."], "on_the_method": {"known_error": "None applies, since it gives no value."}}, "run_times": {"this_property": ["The learned potential PET-OMat, first guess at the structure, which DFT may not use (44 atoms): 19 s on 4 vCPUs (AMD EPYC).", "The learned potential PET-OMat, screening and relaxations of candidate slabs, 5 runs: from 3.1 min (at most 96 atoms, 1 face) to 8.9 min (at most 200 atoms, 8 faces) on 16 vCPUs, summing to 24 min.", "Our DFT code, r²SCAN single point, 25 runs (spin-polarised): from 56 s (44 atoms, 60 k-points) to 16 min (132 atoms, 36 k-points, cell with vacuum) on 16 vCPUs, summing to 3.3 h.", "Our DFT code, r²SCAN single point, 4 runs (132 atoms, spin-polarised, cell with vacuum): from 13 min (36 k-points) to 44 min (45 k-points) on 32 vCPUs (Intel Xeon), summing to 1.7 h.", "Our DFT code, r²SCAN relaxation in a fixed cell, 7 runs (spin-polarised, cell with vacuum): from 3.5 min (88 atoms, 8 k-points, 8 steps) to 16 min (132 atoms, 18 k-points, 7 steps) on 16 vCPUs (AMD EPYC), summing to 61 min.", "Our DFT code, r²SCAN relaxation in a fixed cell, 2 runs (264 atoms, 4 k-points, spin-polarised, cell with vacuum): 9.5 min (7 steps) and 43 min (10 steps) on 32 vCPUs.", "Our DFT code, r²SCAN single point with band energies, 4 runs (spin-polarised): from 15 s (22 atoms, 36 k-points, bands at 1 k-point) to 26 min (264 atoms, 6 k-points, bands at 14 k-points, cell with vacuum) on 16 vCPUs (AMD EPYC), summing to 38 min.", "Our DFT code, r²SCAN single point with band energies, 2 runs (spin-polarised, cell with vacuum): 37 min (132 atoms, 45 k-points, bands at 17 k-points) and 39 min (264 atoms, 6 k-points, bands at 14 k-points) on 32 vCPUs (Intel Xeon).", "Our DFT code, HSE06 single point with band energies (22 atoms, 36 k-points, bands at 7 k-points, spin-polarised): 19 min on 16 vCPUs (Intel Xeon).", "Our DFT code, HSE06 single point, unfinished, 2 runs (88 atoms, spin-polarised, cell with vacuum): 5.0 h (6 k-points) and 8.3 h (8 k-points) on 32 vCPUs (Intel Xeon).", "Together these used 641 vCPU-hours.", "These runs were for 8 cuts of its faces together."]}}